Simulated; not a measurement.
{"formula": "BiSbTe3", "space_group": "P2/m", "property": "a dopant's or impurity's charge states, levels and formation energy", "of": {"defect": "Au on Bi's site"}, "series": ["Guests on Bi's site in BiSbTe3 (P2/m)", "Au on Bi's site in different crystals"], "results": {"r²SCAN+rVV10": {"method": {"name": "r²SCAN+rVV10 supercell at one k-point, searched from several starting structures in PBEsol, corrected for its size, and set against HSE06's band edges, with the energies of the states that are stable or nearly so from a larger supercell of 100 atoms at four k-points", "program": "VASP 6.6.1 for the supercells and the alignment of the band edges, and our DFT code for the host's permittivities, gap in HSE06 and competing phases, with our own scripts for the search, the relaxations and the size correction", "known_error": "As it's run here, against 33 measured levels of 4d and 5d metals on a site (21 in Si or Ge), this method was 0.18 eV off on average, or 14% of the gap (35% at worst), and mostly too high, where guessing mid-gap is 26% off. Any that it didn't find in the gap (5) count as at its edge. That passed our mark. For impurities of all sorts it missed our pass mark in Ge, since it lacked over a fifth of the levels and it often mistook the change from one guest to another: 29 levels were 24% of the gap off on average, and mostly too high. The tests of the method as it's run here weren't blind: the calculation, and our rules for which values count, were refined after results on those cases had been seen, though nothing was fitted to them. Formation energies were checked only for 8 interstitial 3d metals in Si, and were 0.43 eV (16%) from measured ones on average, and mostly too low.", "formation_energies": "They are VASP's, all raised by 0.06 eV, which is our DFT code's difference from it on single points at a charge of −2, each with its own elements. That is because VASP's PAW files here are lighter."}, "values": {"host_band_gap_in_HSE06_eV": 0.6, "stable_charges": [-1, -2], "further_charges_may_be_stable": true, "transition_levels": [{"charges": "-1/-2", "above_valence_band_eV": null, "below_conduction_band_eV": null}], "formation_energy_with_fermi_level_at_valence_band_top_eV": {"-1": null, "-2": 1.36}, "formation_energy_with_fermi_level_in_mid_gap_eV": 0.76, "growth_for_these_energies": {"chemical_potentials_from_elements_at_0_K_eV": {"Au": 0.0, "Bi": 0.0}}}, "bader_charges": {"method": "Bader's partition of r²SCAN+rVV10's density in our DFT code, on VASP's structures and spins, in units of e. They are usually much smaller than formal charges.", "by_the_cell's_charge": {"−2": {"guest": -0.26, "atom_that_it_replaces": 0.77, "nearest_neighbours": [{"element": "Te", "count": 3, "mean_charge": -0.27, "in_the_perfect_crystal": -0.4}]}}}, "second_code": {"method": "Our DFT code repeated the stable states in r²SCAN+rVV10 as single points on VASP's structures and spins, with its own PAW files and its own energies of the elements. It then searched each for a lower electronic state, with the spin free and the atoms held. The structures, the band edges, any change in a larger supercell and any hydrogen-like estimate are taken from the first calculation, so those aren't checked.", "formation_energy_from_the_elements_in_mid_gap": {"VASP_eV": 0.7, "dft_eV": 0.76, "difference_as_percent": 8.1}, "search_by_charge": {"−2": "It found no state more than 0.05 eV lower."}}}, "HSE06": {"method": {"name": "HSE06 supercell at one k-point, with the atoms relaxed from where r²SCAN+rVV10 left them after a search in PBEsol, and corrected for its size, with r²SCAN+rVV10's changes of energy in a larger supercell of 100 atoms at four k-points", "program": "Our DFT code, after the semilocal runs in VASP 6.6.1, with our own scripts for the search, the relaxations and the size correction", "known_error": "As it's run here, against 33 measured levels of 4d and 5d metals on a site (21 in Si or Ge), this method was 0.12 eV off on average, or 10% of the gap (32% at worst), and mostly too high, where guessing mid-gap is 26% off. Any that it didn't find in the gap (6) count as at its edge. That passed our mark. For impurities of all sorts it missed our pass mark in Ge, since it lacked over a fifth of the levels and it often mistook the change from one guest to another: 30 levels were 24% of the gap off on average, and mostly too high. The tests of the method as it's run here weren't blind: the calculation, and our rules for which values count, were refined after results on those cases had been seen, though nothing was fitted to them."}, "values": {"host_band_gap_eV": 0.63, "stable_charges": null, "transition_levels": [{"charges": "0/-1", "above_valence_band_eV": null, "below_conduction_band_eV": null}, {"charges": "-1/-2", "above_valence_band_eV": null, "below_conduction_band_eV": null}]}}, "DD-RSH-CAM": {"method": {"name": "DD-RSH-CAM supercell at one k-point, with the atoms relaxed from where r²SCAN+rVV10 left them after a search in PBEsol, and corrected for its size, with r²SCAN+rVV10's changes of energy in a larger supercell of 100 atoms at four k-points", "program": "Our DFT code, after the semilocal runs in VASP 6.6.1, with our own scripts for the search, the relaxations and the size correction", "known_error": "As it's run here, against 31 measured levels of 4d and 5d metals on a site (21 in Si or Ge), this method was 0.17 eV off on average, or 13% of the gap (32% at worst), and mostly too high, where guessing mid-gap is 25% off. Any that it didn't find in the gap (6) count as at its edge. That passed our mark. It gave no value for 2 more. For impurities of all sorts it missed our pass mark in Ge, since it lacked over a fifth of the levels and it often mistook the change from one guest to another: 30 levels were 23% of the gap off on average, and mostly too high. The tests of the method as it's run here weren't blind: the calculation, and our rules for which values count, were refined after results on those cases had been seen, though nothing was fitted to them."}, "values": {"host_band_gap_eV": 0.47, "stable_charges": null, "transition_levels": [{"charges": "0/-1", "above_valence_band_eV": null, "below_conduction_band_eV": null}, {"charges": "-1/-2", "above_valence_band_eV": null, "below_conduction_band_eV": null}]}}}, "agreement": "This defect has settled charges or levels only in r²SCAN+rVV10, so no other functional confirms them.", "formation_energy_from_the_elements_in_mid_gap": {"about": "The guest comes from its element at 0 K, and any atom that it replaces returns to its own, so no compound limits their chemical potentials. The Fermi level is in the middle of HSE06's gap, and each method has its own lowest charge there. The elements have r²SCAN's structures and magnetic orders in each method, but for weak moments and moves worth under 0.05 eV, and any change that r²SCAN found in a larger supercell is added in each. Unless it's noted otherwise, the r²SCAN and rev-vdW-DF2 values are VASP's, shifted by our DFT code's difference from it on single points in r²SCAN. The HSE06 value comes from the same code and supercells as its levels, with no dispersion forces. The rev-vdW-DF2 value comes from single points in VASP on r²SCAN's structures and spins, at each charge within 0.5 eV of the lowest in r²SCAN. HSE06's and rev-vdW-DF2's formation energies haven't been checked against measurements.", "r²SCAN+rVV10": {"program": "VASP, shifted towards our DFT code", "charge": -2, "energy_eV": 0.76}, "HSE06": {"no_value": "It isn't settled in this method."}, "rev-vdW-DF2": {"program": "VASP, shifted towards our DFT code", "charge": -2, "energy_eV": 0.83}, "agreement": {"on_the_sign": "they agree", "spread_eV": 0.07, "spread_as_percent_of_the_mean_size": 9}}, "explaining_quantities": {"about": "These are for the first supercell, and the charges that came out stable, except those whose energy is only an estimate. Each functional relaxes from the last one's structure, and stops once it's predicted to gain under 8 meV more (16 in r²SCAN, after its first step), so distances may be a few hundredths of an Å off its own minimum, or still the last one's. One k-point can split bonds that should be equal, by as much as 6% for a soft centre in a narrow gap, and so a splitting of that size doesn't show a real distortion. A guest's move off its site may be false too. Orbitals are Kohn–Sham ones at the supercell's one k-point, which misses the band edges, and count from that functional's own valence-band top with no correction for the cell's charge, so they aren't transition levels. The nearest atoms needn't all be bonded.", "host_band_edges_on_r²SCAN+rVV10's_structure_with_the_mean_potentials_aligned": {"r²SCAN+rVV10": {"valence_band_top_eV": 0.0, "conduction_band_bottom_eV": 0.44}, "HSE06": {"valence_band_top_eV": -0.16, "conduction_band_bottom_eV": 0.44}}, "host_static_permittivity_in_r²SCAN_principal_values": [27.1, 157.0, 159.9], "r²SCAN+rVV10": {"moments_and_shares": "within VASP's atomic spheres", "nearest_atoms_of_the_replaced_atom_Å": {"Te": [3.05, 3.06, 3.09, 3.22, 3.22, 3.24]}, "by_charge": {"-2": {"nearest_atoms_Å": {"Te": [2.65, 2.66, 2.68, 4.03, 4.1, 4.12]}, "guest_off_its_site_Å": 1.28, "largest_move_of_a_host_atom_Å": 0.18, "the_cell's_moment_μB": 0, "highest_filled_orbital": {"eV": -0.22, "percent_on_the_guest": 3}, "lowest_empty_orbital": {"eV": 0.68, "percent_on_the_guest": 1}}}}, "HSE06": {"moments_and_shares": "Hirshfeld's and Voronoi's, in our DFT code", "nearest_atoms_of_the_replaced_atom_Å": {"Te": [3.04, 3.06, 3.08, 3.21, 3.21, 3.23]}, "by_charge": {"-2": {"is_settled": false, "nearest_atoms_Å": {"Te": [2.66, 2.67, 2.7, 4.05, 4.13, 4.13]}, "guest_off_its_site_Å": 1.28, "largest_move_of_a_host_atom_Å": 0.18, "the_cell's_moment_μB": 0, "highest_filled_orbital": {"eV": -0.23, "percent_on_the_guest": 1}, "lowest_empty_orbital": {"eV": 0.96, "percent_on_the_guest": 1}}}}, "DD-RSH-CAM": {"moments_and_shares": "Hirshfeld's and Voronoi's, in our DFT code", "nearest_atoms_of_the_replaced_atom_Å": {"Te": [3.05, 3.06, 3.09, 3.22, 3.22, 3.24]}, "by_charge": {"-2": {"is_settled": false, "nearest_atoms_Å": {"Te": [2.68, 2.69, 2.72, 4.04, 4.11, 4.12]}, "guest_off_its_site_Å": 1.26, "largest_move_of_a_host_atom_Å": 0.18, "the_cell's_moment_μB": 0, "highest_filled_orbital": {"eV": -0.24, "percent_on_the_guest": 1}, "lowest_empty_orbital": {"eV": 0.77, "percent_on_the_guest": 1}}}}}, "structure": {"host": {"relaxed_in": "r²SCAN+rVV10", "relaxed_by": "our DFT code", "cell": {"a": 7.526, "b": 4.339, "c": 10.692, "beta": 103.61}, "sites": [["Bi", "2m", 0.3967, 0, 0.1951], ["Sb", "2n", 0.1013, 0.5, 0.8084], ["Te", "1a", 0, 0, 0], ["Te", "1e", 0.5, 0.5, 0], ["Te", "2m", 0.2064, 0, 0.646], ["Te", "2n", 0.2771, 0.5, 0.3604]], "starting_structure": "an ordered model of a disordered alloy, made by putting other elements into a structure from the Materials Project or the Crystallography Open Database and relaxing it with the learned potential PET-OMat"}, "defect_in_r²SCAN+rVV10": {"supercell_vectors_Å": [[-7.526, 8.678, 0.004], [5.016, 4.339, 10.388], [2.51, 8.678, -10.393]], "the_16_nearest_atoms_from_the_guest_by_charge_Å": {"-2": [["Te", 2.62, -0.06, 0.35], ["Te", -1.41, 2.2, 0.51], ["Te", -1.38, -2.26, 0.42], ["Te", 1.18, 2.05, -3.27], ["Te", 1.14, -2.16, -3.29], ["Te", -2.51, -0.08, -3.27], ["Te", 1.24, 2.11, 3.32], ["Te", 1.24, -2.27, 3.35], ["Te", -2.65, -0.06, 3.37], ["Bi", -0.09, 4.23, -1.27], ["Sb", 3.68, 2.09, -1.35], ["Sb", -3.76, 2.11, -1.29], ["Sb", 3.7, -2.2, -1.34], ["Bi", -0.06, -4.32, -1.29], ["Sb", -3.74, -2.19, -1.35], ["Te", 2.53, 4.22, 0.37]]}}}, "notes": {"on all the methods": ["Charges from +2 to −2 were calculated, in a supercell of 50 atoms whose images lie 11.5 Å apart. There, at one mean-value k-point, away from Γ, VASP relaxed 66 defect structures with PBEsol, and then, with r²SCAN+rVV10, the best at each charge that the defect held. A relaxation stops, often at its first step in the second functional, once it is predicted to gain under 4 meV more in the first or 8 meV in the second (16 after its first step), and that gain is counted. One that runs out of steps may have up to 50 meV left. The size correction (after Kumagai and Oba) uses a static permittivity of 27 to 160 by axis. Across a direct gap of only 0.47 eV that permittivity may be too large, and so the correction too small. It may also be unconverged. Of the structures in PBEsol, 28 began from random distortions, at charges of 0, −1 and −2, and four of these came to no usable end. Where PBEsol left other forms near the best there, the lowest few were relaxed in r²SCAN+rVV10 too. Last, two in PBEsol began from the best structure of a nearby charge. That stage found no clearly lower state that is counted.", "An electron that might trap itself beside it wasn't sought.", "Only the nearest neighbours are listed, so longer bonds may be left out.", "Every value leaves out spin–orbit coupling, which in r²SCAN+rVV10 narrows the host's gap by 0.35 eV (78%). It is strong in the 5d shell of Au, so any level or spin that involves that shell is less sure.", "The host was relaxed with its symmetry kept. On a coarser k-mesh that both codes took, VASP's gap with the supercell's PAW files differs from our DFT code's in HSE06 by −0.069 eV (−11.4%), and in DD-RSH-CAM by −0.055 eV (−11.9%). The conduction-band bottom is set by our DFT code's gap, so depths below it from VASP's cells would change by as much against VASP's own.", "DD-RSH-CAM's share of exact exchange comes from the electronic permittivity in r²SCAN, and wasn't made self-consistent. Fitted to the screening in the random-phase approximation on r²SCAN's bands, its inverse range is 1.17 Å⁻¹.", "Spin–orbit coupling closes the host's gap in r²SCAN, or nearly does, and may invert its bands, so that gap's change may understate how far the edges move.", "The search can still miss a lower structure. In 91 settled defects of a random sample, twelve further random starting structures at each charge that they held lowered the least energy at some Fermi level by over 0.1 eV in 11, in r²SCAN's first supercell. The median of those falls was 0.4 eV (17% of the gap), and the largest 1.9 eV. Counting unstable charges too, 27 of 424 states fell by over 0.1 eV. This record's values include no such further random structures.", "To scale any error here, 0.1 eV is 17% of this crystal's gap in HSE06. The tests and other runs of ours that the methods' notes cite mostly used earlier builds of the programs."], "on r²SCAN+rVV10": ["Aligned by the mean electrostatic potential, HSE06's valence-band top lies 0.16 eV below r²SCAN+rVV10's, and its conduction-band bottom 0.01 eV above r²SCAN+rVV10's, whose gap is 0.44 eV with the supercell's settings. Unless it is said below, a deep level stays put while those edges move, so its depth changes by that edge's shift.", "With r²SCAN+rVV10, VASP also relaxed the states that are stable or nearly so in a larger supercell, of 100 atoms whose images lie 15.1 Å apart, and corrected them likewise. That changed their energies by +0.06 eV at −2. In that cell they and the perfect crystal were last relaxed with four k-points in place of one, which by itself changed their energies by up to 0.01 eV. The results include those changes, while the structures are the first cell's. Any other charge takes the change of the nearest one that was repeated. Counting from the valence-band top, the first cell alone gave (0/−1) not settled; (−1/−2) not settled.", "The level (−1/−2) isn't settled: at a charge of −1, its hole might trap itself in so polar a crystal, and no distortion that would trap it was calculated. It isn't known whether the defect can turn positive.", "At a charge of −2, it has 3 Te at 2.65 to 2.68 Å, where Bi had 6 Te at 3.06 to 3.23 Å (of which 3 Te are now 4.03 to 4.12 Å away), and lies 1.3 Å off the site.", "At a charge of 0 it or the atoms near it can rearrange, but the best such structure that was found misses being stable by 0.34 eV where it comes nearest: it has 6 Te at 2.76 to 3.31 Å, where Bi had 6 Te at 3.06 to 3.23 Å.", "Where Au has a partly filled d or f shell, its levels are less sure, since r²SCAN misplaces such a shell.", "These further numbers aren't settled. By r²SCAN+rVV10's own states, at 0, −1 and −2, (−1/−2) lies 0.38 eV inside the valence band, and the metastable (0/−1) lies 0.05 eV above the valence-band top. A carrier in a wide orbital is counted from its band edge there, and moves with it from r²SCAN to HSE06. The energy of so spread a hole depends on the cell. At its one k-point, the perfect crystal's highest filled level lies 0.22 eV below the valence-band top.", "Whether a charge more positive than −1 is stable isn't known, since that turns on an energy that this method can't give.", "These numbers aren't settled, and are only for information. With the Fermi level at the valence-band top, the formation energy came out at 1.36 eV or less at a charge of 0 and 1.36 eV or less at −1. A bound isn't a run's energy, but that of the next charge with a weakly bound carrier added.", "The formation energies count from the elements at 0 K, and not from a real growth, since a compound that limits that is held out so that predictions can be checked on it. So they don't tell how readily the defect forms, and may be below zero."], "on HSE06": ["Our DFT code then relaxed the perfect cell and three of the defect's structures in HSE06, on the same lattice but without dispersion forces. The perfect cell's atoms moved by up to 0.05 Å, which gained 0.05 eV, and the defect's structures were given the same moves beforehand. The valence-band top and the gap of 0.63 eV are HSE06's by our DFT code for the crystal's own cell, whose atoms were relaxed likewise, but on a k-mesh and with its symmetry kept. That widened the gap by 0.03 eV.", "At each structure's end our DFT code searched for a lower electronic state, with the net spin free. The atoms were held in that search, so it can miss a state that is lower only once they have moved. For the states that count it found none more than 0.03 eV lower.", "With r²SCAN+rVV10, VASP also relaxed the states that are stable or nearly so in a larger supercell, of 100 atoms whose images lie 15.1 Å apart, and corrected them likewise. That changed their energies by +0.06 eV at −2. In that cell they and the perfect crystal were last relaxed with four k-points in place of one, which by itself changed their energies by up to 0.01 eV. HSE06 wasn't run in that cell, and its energies at those charges are given the same changes. Any other charge takes the change of the nearest one that was repeated.", "As the Fermi level rises through the gap, the defect's charge seems to go from 0 to −1, then −2. (0/−1) isn't settled: at a charge of 0, a further hole may well be held like the one before it, but this method can't show by how much. (−1/−2) isn't settled: at a charge of −1, its hole might trap itself in so polar a crystal, and no distortion that would trap it was calculated. It isn't known whether the defect can turn positive.", "Counting from the valence-band top, the study from r²SCAN+rVV10's energies, in HSE06's gap of 0.60 eV on r²SCAN's structure, has (0/−1) not settled; (−1/−2) not settled. Not all of that study's levels are settled.", "At a charge of −2, it has 3 Te at 2.66 to 2.70 Å, where Bi had 6 Te at 3.06 to 3.22 Å (of which 3 Te are now 4.05 to 4.13 Å away), and lies 1.3 Å off the site.", "At a charge of 0 it can rearrange, but the best such structure that was found misses being stable by 0.15 eV where it comes nearest: it has 6 Te at 2.73 to 3.30 Å, where Bi had 6 Te at 3.06 to 3.22 Å.", "The defect's own relaxation in HSE06 gained 0.03 eV at 0, 0.02 eV at −1 and 0.02 eV at −2.", "Where Au has a partly filled d or f shell, its levels are less sure, since its starting structures and spins come from semilocal functionals, and a hybrid too can misplace such a shell.", "These further numbers aren't settled. By HSE06's own states, at 0, −1 and −2, (−1/−2) lies 0.35 eV inside the valence band, and the metastable (0/−1) lies 0.21 eV above the valence-band top."], "on DD-RSH-CAM": ["Our DFT code then relaxed the perfect cell and three of the defect's structures in DD-RSH-CAM, on the same lattice but without dispersion forces. The perfect cell's atoms moved by up to 0.02 Å, which gained 0.00 eV, and the defect's structures were given the same moves beforehand. The valence-band top and the gap of 0.47 eV are DD-RSH-CAM's by our DFT code for the crystal's own cell, whose atoms were relaxed likewise, but on a k-mesh and with its symmetry kept. That widened the gap by 0.01 eV. DD-RSH-CAM's share of exact exchange falls from 100% at short range to 3% at long range, which is the inverse of the crystal's electronic permittivity, and is half way between at 0.4 Å.", "At each structure's end our DFT code searched for a lower electronic state, with the net spin free. The atoms were held in that search, so it can miss a state that is lower only once they have moved. For the states that count it found none more than 0.03 eV lower.", "With r²SCAN+rVV10, VASP also relaxed the states that are stable or nearly so in a larger supercell, of 100 atoms whose images lie 15.1 Å apart, and corrected them likewise. That changed their energies by +0.06 eV at −2. In that cell they and the perfect crystal were last relaxed with four k-points in place of one, which by itself changed their energies by up to 0.01 eV. DD-RSH-CAM wasn't run in that cell, and its energies at those charges are given the same changes. Any other charge takes the change of the nearest one that was repeated.", "As the Fermi level rises through the gap, the defect's charge seems to go from 0 to −1, then −2. (0/−1) isn't settled: at a charge of 0, a further hole may well be held like the one before it, but this method can't show by how much. (−1/−2) isn't settled: at a charge of −1, its hole might trap itself in so polar a crystal, and no distortion that would trap it was calculated. It isn't known whether the defect can turn positive.", "Counting from the valence-band top, the study from r²SCAN+rVV10's energies, in HSE06's gap of 0.6 eV, has (0/−1) not settled; (−1/−2) not settled. Not all of that study's levels are settled.", "At a charge of −2, it has 3 Te at 2.68 to 2.72 Å, where Bi had 6 Te at 3.06 to 3.23 Å (of which 3 Te are now 4.04 to 4.12 Å away), and lies 1.3 Å off the site.", "At a charge of 0 it can rearrange, but the best such structure that was found misses being stable by 0.37 eV where it comes nearest: it has 6 Te at 2.76 to 3.30 Å, where Bi had 6 Te at 3.06 to 3.23 Å.", "The defect's own relaxation in DD-RSH-CAM gained 0.01 eV at 0, 0.01 eV at −1 and 0.02 eV at −2.", "Where Au has a partly filled d or f shell, its levels are less sure, since its starting structures and spins come from semilocal functionals, and a hybrid too can misplace such a shell.", "These further numbers aren't settled. By DD-RSH-CAM's own states, at 0, −1 and −2, (−1/−2) lies 0.38 eV inside the valence band, and the metastable (0/−1) lies 0.02 eV above the valence-band top. The energy of so spread a hole depends on the cell. At its one k-point, the perfect crystal's highest filled level lies 0.23 eV below the valence-band top, and the hole gains up to 0.06 eV by exchange with itself."]}, "run_times": ["HSE06 single point, with a search for lower states, in our DFT code (50 atoms): 821 s on 8 vCPUs (Intel Xeon).", "HSE06 relaxation, with a search for lower states, in our DFT code, 4 runs (50 atoms): 300 to 1,124 s each on 8 vCPUs (AMD EPYC, Intel Xeon).", "HSE06 band edges of the host in our DFT code, 2 runs (10 atoms): 20 to 21 s each on 16 vCPUs (Intel Xeon).", "HSE06 relaxation of the host's own cell in our DFT code (10 atoms): 47 s on 8 vCPUs (AMD EPYC).", "DD-RSH-CAM single point, with a search for lower states, in our DFT code (50 atoms): 683 s on 8 vCPUs (Intel Xeon).", "DD-RSH-CAM relaxation, with a search for lower states, in our DFT code, 4 runs (50 atoms): 619 to 1,362 s each on 8 vCPUs (Intel Xeon).", "DD-RSH-CAM band edges of the host in our DFT code, 2 runs (10 atoms): 20 to 38 s each on 16 vCPUs (AMD EPYC, Intel Xeon).", "DD-RSH-CAM relaxation of the host's own cell in our DFT code (10 atoms): 58 s on 8 vCPUs (AMD EPYC).", "HSE06 single point of a reference in our DFT code, 2 runs (1 to 2 atoms): 9 to 69 s each on 8 vCPUs (AMD EPYC, Intel Xeon).", "r²SCAN+rVV10 single point, with a search for lower states, in our DFT code, 2 runs (50 atoms): 129 to 363 s each on 8 vCPUs (Intel Xeon).", "r²SCAN+rVV10 single point of a reference in our DFT code, 2 runs (1 to 2 atoms): 5 to 13 s each on 8 vCPUs (AMD EPYC, Intel Xeon)."]}